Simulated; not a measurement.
{"formula": "Na2MnSnS4", "space_group": "C2", "property": "refractive index and optical absorption", "method": {"name": "r²SCAN+rVV10 by independent particles, moved to HSE06's gap, without excitons, local fields, phonons or spin–orbit coupling", "program": "dft", "known_error": "We have no test on magnets, and in our tests on 54 other crystals with direct gaps over 1.2 eV, it missed the refractive index measured below the gap by 3% on average."}, "notes": ["In a magnet one shift for all transitions is crude, and those within an ion's own shell, which colour many such crystals, are missing.", "The onsets share the error of HSE06's gap. In our tests on eight chalcogenides of divalent manganese, HSE06 missed the measured gap by 0.3 eV on average, and was about 1 eV too narrow in the one oxide.", "The remaining notes are on the crystal's structure and ground state.", "Without a U, the gap in r²SCAN+rVV10 of a compound with moments on an open d shell can be several times too narrow.", "r²SCAN+rVV10 can choose the wrong magnetic order, or give one to a crystal that really has none."], "caution": "The crystal's structure or ground state is in some doubt; see the notes after the results.", "structure": {"cell": {"a": 8.5, "b": 8.515, "c": 6.593, "beta": 130.07}, "sites": [["Na", "2a", 0, 0, 0], ["Na", "2b", 0, 0.2313, 0.5], ["Mn", "2a", 0, 0.4487, 0], ["Sn", "2b", 0, 0.6831, 0.5], ["S", "4c", 0.2105, 0.5204, 0.4603], ["S", "4c", 0.2328, 0.7929, 0.939]], "relaxed_in": "r²SCAN+rVV10", "starting_structure": "a calculated one, made by putting other elements into a structure from the Materials Project or the Crystallography Open Database and relaxing it with the learned potential PET-OMat"}, "values": {"refractive_index_at_long_wavelengths": 2.21, "electronic_permittivity": 4.9, "refractive_index_at_589_nm": 2.35, "refractive_index_at_589_nm_by_polarisation": {"along b": 2.29, "along a": 2.33, "perpendicular to the ab plane": 2.44}, "birefringence_at_long_wavelengths": 0.154, "birefringence_at_589_nm": 0.153, "abbe_number": null, "onset_of_direct_absorption_at_1_per_μm_eV": 2.55, "onset_above_band_gap_eV": 0.08, "onset_of_direct_absorption_at_10_per_μm_eV": 2.86, "direct_absorption_at_589_nm_per_μm": 0, "efficiency_of_an_ideal_solar_cell_0.5_μm_thick_by_direct_absorption_percent": 11.1}, "ground_state": {"method": "r²SCAN+rVV10", "program": "dft", "energy_above_hull_meV_per_atom": 44, "magnetic_order": "antiferromagnetic"}, "notes_on_the_results": {"notes": ["Every transition is moved up by 0.86 eV, which makes the least direct gap 2.47 eV, as in HSE06. That is also its band gap.", "The transition across r²SCAN+rVV10's least direct gap is weak: its Kane energy 2|p|²/m is 0.59 eV, as a mean over polarisations. The first transition at that point whose mean Kane energy is 1 eV or more lies 2.48 eV higher.", "Some polarisation reaches 1 per μm at 2.48 eV, and at 2.74 eV all of them do, a spread of 0.26 eV. The first polarisation lies along b and the last at 53° from c, 90° apart.", "Up to 9 eV, the mean ε₂, smoothed by 0.1 eV, has peaks of 1.3 at 2.9 eV, 5.5 at 5.5 eV and 7.0 at 7.2 eV.", "The mean index rises by 0.1779 from 656 to 486 nm, for an Abbe number of 7.6, which doesn't count, since the crystal absorbs at or near those wavelengths.", "Sunlight (AM1.5G) offers 6.6 mA/cm² above the band gap of 2.47 eV, of which a film 500 nm thick on a mirror, with no reflection at its front, absorbs 5.6. With only the radiative loss of a perfect absorber with that gap, a film's efficiency would be 11.1%.", "The remaining notes are on the crystal's structure and ground state.", "The crystal's relaxation moved far from the starting structure."]}, "run_times": {"this_property": ["HSE06 single point with band energies (16 atoms, 24 k-points, bands at 9 k-points, spin-polarised): 56 s on 16 vCPUs (Intel Xeon).", "r²SCAN+rVV10 single point with independent-particle optics (16 atoms, 108 k-points, 149 bands, k·p interpolation between the k-points, spin-polarised): 2.4 min on 16 vCPUs (Intel Xeon).", "r²SCAN+rVV10 single point with independent-particle optics (16 atoms, 108 k-points, 1 k-point for the optics, 38 empty bands, spin-polarised): 76 s on 16 vCPUs (Intel Xeon).", "Together these used 74 vCPU-minutes."]}}